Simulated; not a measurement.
{"material": "amorphous Al₀.₈La₀.₂O₁.₅ on Ge", "family": "amorphous insulators on silicon, germanium and other cubic channels", "design": {"channel": "Ge", "host": "Al", "guest": "La", "share": 0.2, "nitrogen": 0}, "what": "one periodic stack of amorphous Al₀.₈La₀.₂O₁.₅ and Ge(001), with two interfaces", "formula": "Al45La11Ge88O100", "method": "A stack is periodic, with two abrupt interfaces on Ge(001), and has no native oxide, interlayer, hydrogen or fixed charge. The insulator has just enough extra anions to take the electrons of the faces' cut bonds. The insulator was melted and quenched between the faces by the learned potential PET-MAD, with every mass set to 25 u, under restraints that keep the channel whole, its back bonds free of anions, the anions apart and the film unpolarised. Then r²SCAN relaxed it for up to about eight steps at one k-point, with the channel's inner planes held, and lined up the two sides by the potentials at their atoms. The insulator's edges are medians over 6 cells of the glass alone, which PET-MAD quenched and r²SCAN relaxed. They are from PBE0 with 1/ε∞ of exact exchange, in one snapshot of PET-MAD's zero-point and 300 K vibrations. The channel's edges are HSE06's at r²SCAN's lattice, with the valence edge raised as spin–orbit coupling raises r²SCAN's. The code is our DFT code, but for the channel's lattice and spin–orbit shift and the glass's ε∞, which are VASP's.", "check_against_measurements": {"summary": "This method failed its check, against internal photoemission from one group on 12 channels and photoemission from seven groups on silicon. Between channels, a change in the insulator's conduction edge over the channel's valence edge was 0.68 eV off (root mean square), where 0.5 was allowed and predicting no change gives 0.70. A change of insulator was 0.69 eV off for electrons, against 0.64, and 0.87 for holes, against 0.92. Without silica, both were about twice as far off as predicting no change. Against internal photoemission, the conduction edges of insulators other than silica lay 0.5 eV too low on silicon, on average, and 0.5 eV too high on germanium. Barriers for holes were 0.7 eV too high on average, and Al₂O₃'s and HfO₂'s on silicon 0.9 to 2.3 eV too high. Nine of the alloy channels weren't compared, SiGe among them. The channel's gap, which the barrier for electrons subtracts, is unchecked, as are the density, the permittivity and the bonds.", "properties": {}}, "caveats": ["The potential feels no long-range field, and it sets where the ions near the interface end up, and so the interface's dipole. Melting eight pairs again in r²SCAN moved their mean barriers by up to 0.7 eV, and the standard errors leave that out.", "A stack has a gap if r²SCAN gives it over 0.3 eV at its one k-point. The others are averaged in, and the mean is unsound if they are the majority.", "By our own rule, a cell is partly crystallised if its cations' strongest Bragg peak is over half a perfect crystal's. Glassy ones have 0.15 to 0.4 of it, and some lie between.", "The hybrid's gaps of these glasses can miss those of real films by about 2 eV either way. Silica's is 9.9 eV against a measured 8.9 (Afanas'ev and Stesmans, 2000)."], "against_photoemission": "This very pair wasn't compared. In the check's Al₂O₃ on Ge, the insulator's conduction edge over the channel's valence edge is 0.58 eV above one group's measured value, and the barrier for holes is 0.48 eV above what follows from that group's gap of the insulator. This design may miss by another amount.", "this_stack": {"electron_barrier_ev": 2.761, "hole_barrier_ev": 3.346, "r2scan_gap_at_one_k_point_ev": 0.392}, "mean_of_all_stacks": {"electron_barrier_ev": 2.862, "hole_barrier_ev": 3.245, "percent_with_a_gap": 90.0}, "partly_crystallised": false, "strongest_bragg_peak_of_the_cations": 0.194, "mean_atom_of_the_channel_faces": {"bonds_to_insulator_anions": 2.0, "bonds_to_insulator_cations": 0.125, "bonds_along_the_face": 0.0, "share_with_under_four_bonds": 0.062}, "largest_force_left_ev_angstrom": 0.293, "quench_ps": 13.8, "structure_from_learned_potential": {"lattice_angstrom": [[11.361, 0.0, 0.0], [0.0, 11.361, 0.0], [0.0, 0.0, 31.658]], "sites_fractional": [["Ge", 0.0143, 0.0263, 0.4414], ["Ge", 0.2526, 0.1954, 0.4488], ["Ge", 0.0252, 0.4936, 0.4667], ["Ge", 0.2132, 0.7748, 0.4581], ["Ge", 0.5385, 0.0076, 0.4335], ["Ge", 0.7434, 0.2135, 0.4578], ["Ge", 0.5061, 0.5123, 0.4467], ["Ge", 0.7521, 0.6936, 0.46], ["Ge", 0.1355, 0.3649, 0.4134], ["Ge", 0.3882, 0.1184, 0.3954], ["Ge", 0.1282, 0.8868, 0.3997], ["Ge", 0.3584, 0.6373, 0.4111], ["Ge", 0.6363, 0.3683, 0.4098], ["Ge", 0.8704, 0.1326, 0.4017], ["Ge", 0.6568, 0.8522, 0.4054], ["Ge", 0.8998, 0.6084, 0.4111], ["Ge", 0.0044, 0.2573, 0.3613], ["Ge", 0.2537, 0.0013, 0.3549], ["Ge", 0.0004, 0.7492, 0.3612], ["Ge", 0.2461, 0.5004, 0.3638], ["Ge", 0.5083, 0.2598, 0.3588], ["Ge", 0.754, 0.9976, 0.3586], ["Ge", 0.499, 0.7496, 0.3627], ["Ge", 0.7572, 0.4991, 0.363], ["Ge", 0.125, 0.125, 0.314], ["Ge", 0.375, 0.375, 0.314], ["Ge", 0.125, 0.625, 0.314], ["Ge", 0.375, 0.875, 0.314], ["Ge", 0.625, 0.125, 0.314], ["Ge", 0.875, 0.375, 0.314], ["Ge", 0.625, 0.625, 0.314], ["Ge", 0.875, 0.875, 0.314], ["Ge", 0.0, 0.0, 0.2691], ["Ge", 0.25, 0.25, 0.2691], ["Ge", 0.0, 0.5, 0.2691], ["Ge", 0.25, 0.75, 0.2691], ["Ge", 0.5, 0.0, 0.2691], ["Ge", 0.75, 0.25, 0.2691], ["Ge", 0.5, 0.5, 0.2691], ["Ge", 0.75, 0.75, 0.2691], ["Ge", 0.125, 0.375, 0.2243], ["Ge", 0.375, 0.125, 0.2243], ["Ge", 0.125, 0.875, 0.2243], ["Ge", 0.375, 0.625, 0.2243], ["Ge", 0.625, 0.375, 0.2243], ["Ge", 0.875, 0.125, 0.2243], ["Ge", 0.625, 0.875, 0.2243], ["Ge", 0.875, 0.625, 0.2243], ["Ge", 0.0, 0.25, 0.1794], ["Ge", 0.25, 0.0, 0.1794], ["Ge", 0.0, 0.75, 0.1794], ["Ge", 0.25, 0.5, 0.1794], ["Ge", 0.5, 0.25, 0.1794], ["Ge", 0.75, 0.0, 0.1794], ["Ge", 0.5, 0.75, 0.1794], ["Ge", 0.75, 0.5, 0.1794], ["Ge", 0.125, 0.125, 0.1346], ["Ge", 0.375, 0.375, 0.1346], ["Ge", 0.125, 0.625, 0.1346], ["Ge", 0.375, 0.875, 0.1346], ["Ge", 0.625, 0.125, 0.1346], ["Ge", 0.875, 0.375, 0.1346], ["Ge", 0.625, 0.625, 0.1346], ["Ge", 0.875, 0.875, 0.1346], ["Ge", 0.0032, 0.9993, 0.0913], ["Ge", 0.2503, 0.2496, 0.0876], ["Ge", 0.0051, 0.4947, 0.0896], ["Ge", 0.2539, 0.7515, 0.0894], ["Ge", 0.5025, 0.9968, 0.0869], ["Ge", 0.7495, 0.2522, 0.0893], ["Ge", 0.5001, 0.504, 0.0897], ["Ge", 0.7503, 0.7475, 0.0925], ["Ge", 0.1249, 0.374, 0.0406], ["Ge", 0.3812, 0.1295, 0.0423], ["Ge", 0.1325, 0.8824, 0.0473], ["Ge", 0.381, 0.6311, 0.0441], ["Ge", 0.6298, 0.3851, 0.0455], ["Ge", 0.8818, 0.1259, 0.0477], ["Ge", 0.6273, 0.8556, 0.0447], ["Ge", 0.8774, 0.627, 0.0514], ["Ge", 0.0029, 0.2347, 0.9972], ["Ge", 0.234, 0.0217, 1.0], ["Ge", 0.0016, 0.7525, 0.0103], ["Ge", 0.2633, 0.5016, 0.0004], ["Ge", 0.484, 0.2888, 0.0023], ["Ge", 0.7444, 0.0029, 0.01], ["Ge", 0.5105, 0.7379, 0.9934], ["Ge", 0.7769, 0.4957, 0.0029], ["Al", 0.92, 0.2959, 0.541], ["O", 0.518, 0.1794, 0.5423], ["La", 0.1263, 0.1013, 0.903], ["O", 0.7844, 0.2257, 0.723], ["O", 0.6333, 0.5105, 0.8846], ["Al", 0.8441, 0.1876, 0.9081], ["O", 0.9085, 0.153, 0.8582], ["O", 0.2737, 0.2049, 0.8804], ["Al", 0.5063, 0.1643, 0.7569], ["Al", 0.3438, 0.5178, 0.8191], ["O", 0.2111, 0.8786, 0.5064], ["Al", 0.5229, 0.053, 0.6784], ["O", 0.8259, 0.5229, 0.7299], ["Al", 0.3984, 0.9288, 0.9294], ["Al", 0.7962, 0.8269, 0.7416], ["O", 0.3664, 0.7851, 0.7274], ["O", 0.4317, 0.959, 0.554], ["O", 0.5644, 0.5224, 0.7059], ["Al", 0.6843, 0.651, 0.9086], ["O", 0.2438, 0.2148, 0.5918], ["O", 0.9582, 0.6058, 0.5708], ["O", 0.0765, 0.7229, 0.9061], ["O", 0.2386, 0.9698, 0.7642], ["O", 0.0654, 0.362, 0.5598], ["O", 0.3377, 0.18, 0.4961], ["Al", 0.5267, 0.9168, 0.5974], ["Al", 0.1058, 0.3957, 0.6838], ["O", 0.5575, 0.3287, 0.763], ["O", 0.0718, 0.2698, 0.6533], ["Al", 0.3198, 0.6233, 0.5946], ["O", 0.6491, 0.5351, 0.7907], ["O", 0.6397, 0.0162, 0.5895], ["O", 0.0224, 0.4976, 0.917], ["O", 0.931, 0.0682, 0.6689], ["La", 0.5314, 0.7237, 0.6699], ["O", 0.2573, 0.9824, 0.946], ["O", 0.8343, 0.5522, 0.8352], ["O", 0.9731, 0.1699, 0.5742], ["Al", 0.3326, 0.2454, 0.8323], ["O", 0.9687, 0.9608, 0.8995], ["Al", 0.2822, 0.6666, 0.7503], ["O", 0.0966, 0.7361, 0.6357], ["O", 0.8195, 0.2223, 0.5056], ["O", 0.5372, 0.2135, 0.6964], ["O", 0.5463, 0.3263, 0.599], ["O", 0.8793, 0.3823, 0.9846], ["O", 0.0056, 0.3697, 0.8221], ["Al", 0.1218, 0.3654, 0.7871], ["Al", 0.8882, 0.4425, 0.9315], ["Al", 0.9241, 0.9865, 0.8457], ["O", 0.6433, 0.1214, 0.7808], ["La", 0.3866, 0.3402, 0.5457], ["O", 0.765, 0.7449, 0.7865], ["Al", 0.7018, 0.2594, 0.7701], ["O", 0.0683, 0.7341, 0.476], ["Al", 0.3007, 0.8733, 0.5528], ["O", 0.8171, 0.7373, 0.897], ["Al", 0.0927, 0.2496, 0.5965], ["Al", 0.4712, 0.7591, 0.8479], ["La", 0.0443, 0.5919, 0.8431], ["O", 0.7085, 0.1275, 0.9079], ["Al", 0.9494, 0.8122, 0.9141], ["O", 0.4743, 0.9187, 0.6523], ["O", 0.0102, 0.8589, 0.5624], ["O", 0.778, 0.5492, 0.9485], ["O", 0.095, 0.6368, 0.9924], ["Al", 0.7031, 0.4717, 0.8378], ["O", 0.1373, 0.5247, 0.5041], ["O", 0.1989, 0.478, 0.8137], ["O", 0.9556, 0.957, 0.4857], ["O", 0.3858, 0.4044, 0.9865], ["O", 0.5359, 0.2804, 0.949], ["Al", 0.7781, 0.7913, 0.8427], ["O", 0.4721, 0.8616, 0.8035], ["La", 0.2285, 0.8602, 0.6682], ["Al", 0.8098, 0.7485, 0.6671], ["O", 0.6999, 0.3834, 0.6604], ["Al", 0.5922, 0.1372, 0.9417], ["O", 0.4096, 0.8572, 0.8829], ["O", 0.8382, 0.3427, 0.8935], ["O", 0.6375, 0.1042, 0.9934], ["O", 0.6841, 0.5193, 0.5729], ["O", 0.7277, 0.6252, 0.6555], ["O", 0.9456, 0.817, 0.8344], ["O", 0.2561, 0.5449, 0.9452], ["Al", 0.45, 0.0697, 0.5131], ["O", 0.1606, 0.6578, 0.7138], ["O", 0.0788, 0.4109, 0.7372], ["O", 0.4283, 0.5159, 0.593], ["O", 0.4478, 0.1259, 0.629], ["O", 0.2034, 0.0707, 0.6641], ["O", 0.6223, 0.112, 0.4659], ["O", 0.4641, 0.4717, 0.4984], ["La", 0.8472, 0.0216, 0.6], ["Al", 0.1504, 0.0947, 0.7789], ["Al", 0.992, 0.5876, 0.721], ["O", 0.0264, 0.5255, 0.6696], ["Al", 0.7016, 0.3768, 0.6017], ["O", 0.4921, 0.0462, 0.9186], ["O", 0.7759, 0.6639, 0.5146], ["O", 0.4029, 0.3857, 0.8408], ["Al", 0.1673, 0.5994, 0.6554], ["O", 0.2111, 0.7133, 0.7963], ["O", 0.1842, 0.5517, 0.5958], ["La", 0.5758, 0.0173, 0.845], ["O", 0.9122, 0.4476, 0.5042], ["O", 0.1313, 0.1352, 0.9861], ["Al", 0.7199, 0.51, 0.6902], ["O", 0.4049, 0.6181, 0.8543], ["O", 0.6039, 0.6324, 0.4623], ["O", 0.1217, 0.1224, 0.4647], ["O", 0.8386, 0.3841, 0.5753], ["O", 0.7536, 0.3297, 0.8158], ["Al", 0.1128, 0.6067, 0.9389], ["O", 0.7687, 0.9491, 0.8418], ["O", 0.6886, 0.0609, 0.68], ["O", 0.3201, 0.6752, 0.6474], ["O", 0.6257, 0.746, 0.8625], ["O", 0.5665, 0.6594, 0.949], ["O", 0.2092, 0.2357, 0.7951], ["Al", 0.5777, 0.164, 0.5932], ["O", 0.0659, 0.1357, 0.7361], ["Al", 0.5357, 0.4834, 0.7588], ["O", 0.4502, 0.9577, 0.4749], ["O", 0.699, 0.819, 0.6993], ["O", 0.9115, 0.7408, 0.7107], ["O", 0.927, 0.8238, 0.97], ["Al", 0.2939, 0.0887, 0.6181], ["O", 0.4586, 0.0273, 0.7304], ["Al", 0.0475, 0.8568, 0.5107], ["O", 0.8638, 0.8152, 0.6229], ["Al", 0.8133, 0.5946, 0.7807], ["O", 0.3917, 0.5494, 0.7661], ["Al", 0.8288, 0.5336, 0.5477], ["Al", 0.0692, 0.1321, 0.6822], ["O", 0.5662, 0.7694, 0.5985], ["O", 0.3441, 0.7268, 0.556], ["O", 0.2535, 0.9444, 0.5996], ["Al", 0.8247, 0.0694, 0.711], ["O", 0.8598, 0.9629, 0.7484], ["O", 0.2472, 0.4496, 0.6704], ["La", 0.4407, 0.3907, 0.6579], ["La", 0.5563, 0.642, 0.5425], ["Al", 0.8881, 0.3004, 0.8413], ["O", 0.0625, 0.0218, 0.8183], ["La", 0.0618, 0.8348, 0.7754], ["Al", 0.6911, 0.2268, 0.6748], ["O", 0.9754, 0.624, 0.7754], ["O", 0.4275, 0.1487, 0.8058], ["La", 0.4459, 0.4662, 0.9104], ["O", 0.7183, 0.2097, 0.6172], ["Al", 0.3852, 0.9134, 0.761], ["Al", 0.0829, 0.5154, 0.5566], ["O", 0.9604, 0.2002, 0.944], ["O", 0.4254, 0.8556, 0.9771], ["Al", 0.9843, 0.7458, 0.5976]]}, "structure_after_r2scan": {"lattice_angstrom": [[11.361, 0.0, 0.0], [0.0, 11.361, 0.0], [0.0, 0.0, 31.658]], "sites_fractional": [["Ge", 0.0029, 0.008, 0.4386], ["Ge", 0.2307, 0.1915, 0.4451], ["Ge", 0.0186, 0.5028, 0.4665], ["Ge", 0.2203, 0.7641, 0.4489], ["Ge", 0.5332, 0.0124, 0.4352], ["Ge", 0.7427, 0.2175, 0.4509], ["Ge", 0.499, 0.5069, 0.4445], ["Ge", 0.7352, 0.6917, 0.4565], ["Ge", 0.1258, 0.3677, 0.4137], ["Ge", 0.3816, 0.118, 0.3963], ["Ge", 0.1264, 0.8822, 0.3958], ["Ge", 0.3607, 0.628, 0.4057], ["Ge", 0.6322, 0.3708, 0.4079], ["Ge", 0.8675, 0.1243, 0.3989], ["Ge", 0.6483, 0.8559, 0.4064], ["Ge", 0.8908, 0.6076, 0.4098], ["Ge", 0.0023, 0.254, 0.3606], ["Ge", 0.2533, 0.0011, 0.3536], ["Ge", 0.9957, 0.7455, 0.3594], ["Ge", 0.2405, 0.4945, 0.3615], ["Ge", 0.5044, 0.2569, 0.3584], ["Ge", 0.7481, 0.9927, 0.3573], ["Ge", 0.4994, 0.7502, 0.3614], ["Ge", 0.7534, 0.4987, 0.3611], ["Ge", 0.125, 0.125, 0.314], ["Ge", 0.375, 0.375, 0.314], ["Ge", 0.125, 0.625, 0.314], ["Ge", 0.375, 0.875, 0.314], ["Ge", 0.625, 0.125, 0.314], ["Ge", 0.875, 0.375, 0.314], ["Ge", 0.625, 0.625, 0.314], ["Ge", 0.875, 0.875, 0.314], ["Ge", 0.0, 0.0, 0.2691], ["Ge", 0.25, 0.25, 0.2691], ["Ge", 0.0, 0.5, 0.2691], ["Ge", 0.25, 0.75, 0.2691], ["Ge", 0.5, 0.0, 0.2691], ["Ge", 0.75, 0.25, 0.2691], ["Ge", 0.5, 0.5, 0.2691], ["Ge", 0.75, 0.75, 0.2691], ["Ge", 0.125, 0.375, 0.2243], ["Ge", 0.375, 0.125, 0.2243], ["Ge", 0.125, 0.875, 0.2243], ["Ge", 0.375, 0.625, 0.2243], ["Ge", 0.625, 0.375, 0.2243], ["Ge", 0.875, 0.125, 0.2243], ["Ge", 0.625, 0.875, 0.2243], ["Ge", 0.875, 0.625, 0.2243], ["Ge", 0.0, 0.25, 0.1794], ["Ge", 0.25, 0.0, 0.1794], ["Ge", 0.0, 0.75, 0.1794], ["Ge", 0.25, 0.5, 0.1794], ["Ge", 0.5, 0.25, 0.1794], ["Ge", 0.75, 0.0, 0.1794], ["Ge", 0.5, 0.75, 0.1794], ["Ge", 0.75, 0.5, 0.1794], ["Ge", 0.125, 0.125, 0.1346], ["Ge", 0.375, 0.375, 0.1346], ["Ge", 0.125, 0.625, 0.1346], ["Ge", 0.375, 0.875, 0.1346], ["Ge", 0.625, 0.125, 0.1346], ["Ge", 0.875, 0.375, 0.1346], ["Ge", 0.625, 0.625, 0.1346], ["Ge", 0.875, 0.875, 0.1346], ["Ge", 0.0017, 0.0004, 0.0914], ["Ge", 0.2472, 0.2515, 0.087], ["Ge", 0.0019, 0.4964, 0.0893], ["Ge", 0.2506, 0.7544, 0.089], ["Ge", 0.4995, 0.9991, 0.0868], ["Ge", 0.7459, 0.2548, 0.0895], ["Ge", 0.4979, 0.505, 0.0893], ["Ge", 0.7477, 0.7489, 0.0927], ["Ge", 0.1163, 0.3728, 0.0392], ["Ge", 0.3756, 0.1284, 0.0407], ["Ge", 0.1263, 0.8826, 0.0456], ["Ge", 0.3736, 0.6297, 0.0434], ["Ge", 0.625, 0.3846, 0.0437], ["Ge", 0.8787, 0.1278, 0.0484], ["Ge", 0.619, 0.8507, 0.0444], ["Ge", 0.8716, 0.6268, 0.0507], ["Ge", 0.9925, 0.2327, 0.9956], ["Ge", 0.2244, 0.0254, 0.9991], ["Ge", 0.9923, 0.7537, 0.0093], ["Ge", 0.254, 0.501, 0.9996], ["Ge", 0.475, 0.29, 0.0014], ["Ge", 0.733, 0.0064, 0.0149], ["Ge", 0.499, 0.737, 0.9921], ["Ge", 0.7721, 0.496, 0.0014], ["Al", 0.898, 0.2925, 0.5392], ["O", 0.4807, 0.1755, 0.5402], ["La", 0.1105, 0.0915, 0.9019], ["O", 0.7582, 0.2311, 0.7201], ["O", 0.6177, 0.509, 0.8835], ["Al", 0.8294, 0.1843, 0.906], ["O", 0.8918, 0.1518, 0.8556], ["O", 0.2524, 0.195, 0.8769], ["Al", 0.4854, 0.1668, 0.755], ["Al", 0.3246, 0.5151, 0.8177], ["O", 0.208, 0.8663, 0.4952], ["Al", 0.4941, 0.057, 0.6762], ["O", 0.8045, 0.5249, 0.727], ["Al", 0.3862, 0.9275, 0.9286], ["Al", 0.7788, 0.8285, 0.7362], ["O", 0.348, 0.7849, 0.7268], ["O", 0.3805, 0.9546, 0.5539], ["O", 0.5463, 0.528, 0.7032], ["Al", 0.6685, 0.6507, 0.9065], ["O", 0.2115, 0.2086, 0.5893], ["O", 0.9377, 0.6027, 0.569], ["O", 0.0571, 0.7235, 0.9055], ["O", 0.2164, 0.9717, 0.7602], ["O", 0.0362, 0.357, 0.5604], ["O", 0.3045, 0.1767, 0.4944], ["Al", 0.4838, 0.9168, 0.595], ["Al", 0.0785, 0.3923, 0.6825], ["O", 0.5368, 0.3322, 0.7607], ["O", 0.0408, 0.2673, 0.6524], ["Al", 0.2955, 0.6212, 0.5941], ["O", 0.6295, 0.5367, 0.7882], ["O", 0.5992, 0.016, 0.5874], ["O", 0.0125, 0.4962, 0.9144], ["O", 0.9012, 0.0697, 0.6685], ["La", 0.5162, 0.7308, 0.6693], ["O", 0.2455, 0.98, 0.9458], ["O", 0.8108, 0.5632, 0.8331], ["O", 0.9394, 0.1656, 0.5745], ["Al", 0.3099, 0.2429, 0.8297], ["O", 0.9457, 0.959, 0.8974], ["Al", 0.2631, 0.6661, 0.7498], ["O", 0.0806, 0.7337, 0.6373], ["O", 0.8211, 0.2227, 0.4979], ["O", 0.5105, 0.2175, 0.6937], ["O", 0.5167, 0.3281, 0.5951], ["O", 0.8754, 0.3839, 0.9829], ["O", 0.9837, 0.3745, 0.8201], ["Al", 0.0992, 0.3678, 0.785], ["Al", 0.8782, 0.4419, 0.9295], ["Al", 0.9039, 0.9843, 0.8433], ["O", 0.624, 0.1259, 0.7782], ["La", 0.3552, 0.3429, 0.5421], ["O", 0.7423, 0.7482, 0.7813], ["Al", 0.6807, 0.265, 0.7683], ["O", 0.0771, 0.7045, 0.4651], ["Al", 0.2439, 0.8616, 0.5534], ["O", 0.7975, 0.7407, 0.8959], ["Al", 0.0618, 0.2429, 0.5962], ["Al", 0.4527, 0.7578, 0.8463], ["La", 0.0238, 0.5958, 0.841], ["O", 0.6903, 0.1324, 0.9025], ["Al", 0.9293, 0.8118, 0.914], ["O", 0.4416, 0.9209, 0.6511], ["O", 0.0686, 0.8097, 0.5549], ["O", 0.7684, 0.5484, 0.9469], ["O", 0.0824, 0.6369, 0.9905], ["Al", 0.6843, 0.4759, 0.8355], ["O", 0.1295, 0.5107, 0.5065], ["O", 0.1789, 0.4807, 0.8103], ["O", 0.9511, 0.9236, 0.4815], ["O", 0.3745, 0.4025, 0.985], ["O", 0.5237, 0.2777, 0.948], ["Al", 0.7588, 0.789, 0.8395], ["O", 0.4507, 0.8623, 0.8023], ["La", 0.2099, 0.8589, 0.6694], ["Al", 0.8023, 0.7513, 0.6606], ["O", 0.6757, 0.3877, 0.6563], ["Al", 0.5805, 0.1358, 0.939], ["O", 0.3934, 0.8531, 0.8826], ["O", 0.8273, 0.3407, 0.8924], ["O", 0.6396, 0.1007, 0.9887], ["O", 0.6609, 0.5256, 0.5704], ["O", 0.714, 0.6296, 0.652], ["O", 0.9239, 0.8152, 0.8314], ["O", 0.2441, 0.5441, 0.9443], ["Al", 0.405, 0.0636, 0.5146], ["O", 0.1425, 0.6523, 0.7136], ["O", 0.0501, 0.4144, 0.7357], ["O", 0.4025, 0.5144, 0.588], ["O", 0.416, 0.1275, 0.6277], ["O", 0.1751, 0.0715, 0.6645], ["O", 0.6231, 0.1207, 0.4608], ["O", 0.449, 0.4669, 0.495], ["La", 0.8028, 0.0291, 0.6038], ["Al", 0.1276, 0.0957, 0.7768], ["Al", 0.9723, 0.581, 0.7199], ["O", 0.0045, 0.524, 0.6678], ["Al", 0.6721, 0.3795, 0.5976], ["O", 0.4785, 0.0451, 0.9172], ["O", 0.7576, 0.6674, 0.5114], ["O", 0.3791, 0.3826, 0.8401], ["Al", 0.1484, 0.596, 0.6563], ["O", 0.1902, 0.717, 0.7949], ["O", 0.1603, 0.5485, 0.5966], ["La", 0.558, 0.0187, 0.8428], ["O", 0.8983, 0.4584, 0.5013], ["O", 0.1235, 0.1394, 0.9838], ["Al", 0.701, 0.5139, 0.6863], ["O", 0.3876, 0.6157, 0.8524], ["O", 0.5859, 0.6354, 0.4589], ["O", 0.1008, 0.1154, 0.4599], ["O", 0.8048, 0.3811, 0.5686], ["O", 0.7353, 0.3336, 0.8143], ["Al", 0.1003, 0.6063, 0.9372], ["O", 0.7484, 0.9474, 0.8393], ["O", 0.6621, 0.0661, 0.6768], ["O", 0.3043, 0.6647, 0.6478], ["O", 0.6082, 0.7416, 0.8594], ["O", 0.5542, 0.6591, 0.9477], ["O", 0.1876, 0.2379, 0.7922], ["Al", 0.5417, 0.166, 0.591], ["O", 0.0384, 0.1395, 0.7357], ["Al", 0.5165, 0.4867, 0.7559], ["O", 0.4498, 0.9615, 0.4773], ["O", 0.6911, 0.8299, 0.6907], ["O", 0.8954, 0.7431, 0.7068], ["O", 0.9121, 0.8255, 0.97], ["Al", 0.2624, 0.0869, 0.6177], ["O", 0.4392, 0.0284, 0.729], ["Al", 0.0506, 0.8228, 0.5013], ["O", 0.8609, 0.8168, 0.6149], ["Al", 0.791, 0.5983, 0.7776], ["O", 0.3725, 0.5492, 0.7647], ["Al", 0.807, 0.5358, 0.5443], ["Al", 0.0402, 0.1313, 0.6821], ["O", 0.5353, 0.7724, 0.5968], ["O", 0.3161, 0.7253, 0.5559], ["O", 0.2165, 0.9426, 0.6015], ["Al", 0.7945, 0.0733, 0.7106], ["O", 0.8351, 0.9658, 0.7464], ["O", 0.2221, 0.441, 0.6697], ["La", 0.415, 0.3973, 0.6554], ["La", 0.5292, 0.6443, 0.5405], ["Al", 0.87, 0.2996, 0.8397], ["O", 0.0427, 0.0192, 0.8159], ["La", 0.0409, 0.8344, 0.7724], ["Al", 0.6632, 0.2324, 0.6724], ["O", 0.9529, 0.6253, 0.7731], ["O", 0.4068, 0.1487, 0.8034], ["La", 0.4305, 0.4629, 0.9086], ["O", 0.6847, 0.2113, 0.6143], ["Al", 0.3641, 0.9151, 0.7599], ["Al", 0.0612, 0.5092, 0.557], ["O", 0.9419, 0.1905, 0.9439], ["O", 0.4191, 0.8586, 0.9765], ["Al", 0.9843, 0.7395, 0.5942]]}, "definitions": "The barrier for holes is the channel's valence edge less the insulator's, and that for electrons is the insulator's conduction edge less the channel's. By our own rule, the glass's valence edge passes over one filled level for every 20 anions, which in oxides usually puts it 0.2 to 0.7 eV under the highest, and with nitrogen can put it further. Its conduction edge passes over up to as many empty levels that are spread over fewer than ten atoms.", "run_times": ["r²SCAN and HSE06 on the channel's crystal in our DFT code (8 atoms): 44 s on 16 vCPUs (Intel Xeon).", "melt, quench and vibrations of the glass with PET-MAD, 6 runs (115 atoms): 1,783 to 2,730 s each on 4 vCPUs (AMD EPYC).", "r²SCAN relaxation of the glass in our DFT code, 6 runs (115 atoms): 101 to 402 s each on 16 vCPUs (AMD EPYC, Intel Xeon).", "levels of the glass in our DFT code, once with HSE06 and twice with dielectric-dependent PBE0, 6 runs (115 atoms): 206 to 384 s each on 16 vCPUs (AMD EPYC, Intel Xeon).", "melt and quench of the insulator on the channel with PET-MAD, 10 runs (244 atoms): 980 to 1,365 s each on 16 vCPUs (AMD EPYC).", "r²SCAN relaxation of the stack in our DFT code, 10 runs (244 atoms): 279 to 849 s each on 16 vCPUs (AMD EPYC, Intel Xeon)."]}